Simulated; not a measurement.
{"formula": "CuAuAl2Se4", "space_group": "I-42m", "property": "elastic stiffness", "method": {"name": "r²SCAN, from the stresses under strains of about 1% with the atoms relaxed, at 0 K", "program": "dft", "known_error": "In our tests of r²SCAN on semiconductors and insulators without moments, the bulk modulus was typically 6% from the measured one (167 crystals), and the shear modulus 4%, mostly too high (57)."}, "notes": ["The constants are the independent ones, in Voigt's notation, with x along a and y in the plane of a and b.", "The first three moduli are a polycrystal's, as Hill's means of Reuss's and Voigt's bounds, and they give the sound speeds and the Debye temperature. The hydrostatic bulk modulus is a single crystal's, in the limit of zero pressure. The minimum conductivity is Cahill's estimate of what vibrations alone would carry in the same solid fully disordered, at high temperature, and isn't the crystal's.", "An elastically stable crystal can still have unstable vibrations.", "The values leave out spin–orbit coupling.", "The remaining notes are on the crystal's structure and ground state.", "r²SCAN puts Cu's and Ag's filled d levels too high, so such a compound's gap is typically 0.6 to 1.1 eV too narrow, and can close."], "values": {"bulk_modulus_GPa": 70.2, "shear_modulus_GPa": 18.1, "young_modulus_GPa": 50.0, "poisson_ratio": 0.38, "elastically_stable": true, "elastic_constants_GPa": {"C11": 91.6, "C12": 63.0, "C13": 58.4, "C33": 89.3, "C44": 16.0, "C66": 31.4}, "density_g_per_cm3": 5.72, "hydrostatic_bulk_modulus_GPa": 70.2, "bulk_modulus_bounds_GPa": [70.2, 70.2], "shear_modulus_bounds_GPa": [17.4, 18.9], "universal_anisotropy_index": 0.43, "bulk_over_shear_modulus": 3.88, "young_moduli_along_x_y_z_GPa": [41.9, 41.9, 45.2], "linear_compressibilities_along_x_y_z_per_TPa": [4.42, 4.42, 5.41], "longitudinal_sound_speed_km_per_s": 4.06, "transverse_sound_speed_km_per_s": 1.78, "mean_sound_speed_km_per_s": 2.01, "debye_temperature_K": 211, "minimum_lattice_thermal_conductivity_W_per_m_K": 0.53}, "structure": {"cell": {"a": 5.612, "c": 11.615}, "sites": [["Cu", "2a", 0, 0, 0], ["Au", "2b", 0, 0, 0.5], ["Al", "4d", 0, 0.5, 0.25], ["Se", "8i", 0.2354, 0.2354, 0.1308]], "relaxed_in": "r²SCAN", "starting_structure": "a calculated one from the Alexandria database"}, "ground_state": {"method": "r²SCAN", "program": "dft", "energy_above_hull_meV_per_atom": 83, "magnetic_order": "none"}, "run_times": {"this_property": ["r²SCAN relaxation in a fixed cell for the elastic constants, 5 runs (8 atoms, 288 k-points): from 8 s (1 step) to 27 s (6 steps) on 16 vCPUs (AMD EPYC), summing to 87 s.", "r²SCAN single point for the elastic constants (8 atoms, 288 k-points): 15 s on 4 vCPUs (AMD EPYC).", "Together these used 24 vCPU-minutes."]}}